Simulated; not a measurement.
{"formula": "Na2PdSe2", "space_group": "Cmc2_1", "property": "effective masses", "method": {"name": "r²SCAN without spin–orbit coupling or phonons, as the bare bands' conductivity masses, averaged over each edge's carriers at 300 K", "program": "The DFT code and BoltzTraP2 26.3.1"}, "notes": ["A carrier's mass is the harmonic mean over directions.", "The distance to the next band is the least at one k-point, among the states within 0.1 eV of the edge.", "Coordinates of k are in the reciprocal axes of the conventional cell."], "caution": "Some of these results are doubtful; see the notes after them.", "structure": {"cell": {"a": 3.711, "b": 10.707, "c": 11.319}, "sites": [["Na", "4a", 0, 0.0634, 0], ["Na", "4a", 0, 0.3242, 0.2205], ["Pd", "4a", 0, 0.3648, 0.8788], ["Se", "4a", 0, 0.0468, 0.2592], ["Se", "4a", 0, 0.2225, 0.4998]], "relaxed_in": "r²SCAN", "starting_structure": "a calculated one from the Materials Project"}, "values": {"electron_mass_mₑ": 0.6, "electron_masses_by_direction_mₑ": {"along a": 0.25, "along c": 1.2, "along b": 5.3}, "electron_density_of_states_mass_mₑ": 2.2, "effective_density_of_conduction_states_at_300_K_per_cm3": 8.4e+19, "conduction_bottom_at": "near k = (0.25, 0.2, 0.03)", "distance_to_the_next_conduction_band_eV": 0.24, "hole_mass_mₑ": 1.5, "hole_masses_by_direction_mₑ": {"along c": 1.2, "along a": 1.7, "along b": 1.9}, "hole_density_of_states_mass_mₑ": 1.6, "effective_density_of_valence_states_at_300_K_per_cm3": 5.2e+19, "valence_top_at": "zone-boundary point k = (0, 1, 0)", "distance_to_the_next_valence_band_eV": 0.03}, "ground_state": {"method": "r²SCAN", "program": "dft", "energy_above_hull_meV_per_atom": 0, "magnetic_order": "none"}, "notes_on_the_results": {"notes": ["The gap of these bands, 0.91 eV, is well under HSE06's with spin–orbit coupling, 1.54, so a light band's mass is probably too light.", "The remaining notes are on the crystal's structure and ground state.", "An estimate puts this formula's other structure higher. It rests on a stored DFT result in the DFT code's r²SCAN+rVV10, shifted by a fit to the scale of the DFT code's r²SCAN. Only the shift depends on a structure that a learned potential relaxed.", "At its size, the gap in r²SCAN is typically 20 to 40% too narrow, by our tests, and can be under half the real one."], "on_the_method": {"known_error": "These bands' gap is far from HSE06's, which our tests don't cover, and a light band's mass can then be off by a factor of two or more."}}, "run_times": {"this_property": ["r²SCAN single point with band energies, 2 runs (10 atoms, 48 k-points): 9 s (bands at 1 k-point) and 20 s (bands at 54 k-points) on 4 vCPUs (AMD EPYC).", "r²SCAN single point with band energies, 5 runs (10 atoms, 48 k-points): from 12 s (bands at 259 k-points) to 22 s (bands at 279 k-points) on 16 vCPUs (AMD EPYC), summing to 83 s.", "BoltzTraP2, band interpolation and Boltzmann transport (10 atoms, 4 bands, 809 irreducible k-points): 24 s on 4 vCPUs (Intel Xeon).", "Together these used 26 vCPU-minutes."]}}